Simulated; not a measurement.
{"material": "amorphous SiO₂/largely crystalline HfO₂ with an oxide layer of 50% Ca and 50% Sn", "family": "dipole layers between amorphous silica and largely crystalline hafnia", "design": {"dopant": "Sn", "codopant": "Ca", "share": 50}, "added_cations_1e14_per_cm2": {"Ca": 3.63, "Sn": 3.63}, "method": "Learned potentials made this structure. NEP89 quenched the two films, and PET-MAD relaxed them, and then, with every mass set to 25 u, melted the middle of the stack at 5000 K, held it at 3200 K for 4.5 ps, cooled it to 1400 K in 9 ps and then to 100 K, and relaxed it. r²SCAN at 500 eV (PAW, Γ point, dipole correction) then relaxed it for up to 12 steps, towards 0.12 eV/Å. Atoms tagged 0 stayed where the potentials put them, and those tagged 2 moved as one body. The undoped stacks' and crystalline oxides' values were calculated beforehand in the DFT code, with the same PAW files. A threshold shift is the vacuum step of a blank, which is the same stack with a layer of HfO₂, less this stack's.", "check_against_measurements": "This method missed its check: for six elements, differences between mean shifts were 0.32 V off, where 0.25 was allowed and predicting no change gives 0.44. That supports a large change's direction, and not its size. The other quantities are unchecked. No measured shift was compared for Ca. No measured shift was compared for Sn.", "limits": "There is no silicon channel, gate metal or fixed charge, and the layer was put at the interface by hand. The potentials have no explicit long-range electrostatics. PET-MAD's energies favour large dipoles more than r²SCAN's do, so it probably exaggerates differences between layers. The slab's free faces can set its gap. The melt's height is fixed by an assumed volume for each oxide, which the added thickness mostly repeats.", "note": "This is one small glass. Its step scatters from glass to glass by 0.6 to 1.2 V, depending on the layer, so only the mean of many is a prediction. A state's shares are as the DFT code divides it among the atoms, and another division would give other shares.", "zero_of_the_shifts": "The blank only adds HfO₂ to HfO₂, which should shift nothing, yet its vacuum step lies 0.26 ± 0.05 V from that of the stack with no layer, for an unknown cause. So the zero of these shifts is unsure by about that much, and those from the blank were mostly more negative than the measured ones.", "threshold_shift_of_all_cells_V": {"mean": -0.522, "standard_error": 0.074, "cells": 123, "mean_from_the_stack_with_no_layer": -0.273}, "r2SCAN": {"vacuum_step_hafnia_less_silica_eV": -1.162, "slab_gap_eV": 3.109, "highest_filled_state_shares": {"O": 0.94, "Si": 0.04, "Hf": 0.0, "Ca": 0.01, "Sn": 0.0}, "lowest_empty_state_shares": {"O": 0.6, "Si": 0.04, "Hf": 0.04, "Ca": 0.03, "Sn": 0.29}, "threshold_shift_V": 0.017, "largest_force_left_eV_per_angstrom": 0.105, "dopants": {"Ca": {"effective_coordination_number": 4.79, "oxygen_bond_angstrom": 2.312, "share_of_its_oxygens_on_Si": 0.56, "share_of_its_oxygens_on_Hf": 0.44}, "Sn": {"effective_coordination_number": 4.5, "oxygen_bond_angstrom": 1.988, "share_of_its_oxygens_on_Si": 0.44, "share_of_its_oxygens_on_Hf": 0.5}}, "Si_O_Si_bridges": 41, "oxygens_on_one_Si": 14, "O_O_bonds": 0}, "structure_from_the_learned_potentials": {"cell_angstrom": [10.5, 10.5, 29.0], "elements": "O O O O O O O O O Si O O Si Si O Si Si Si O O O O O O O Si O O O O O Si O O O O O O O O O O Si Si Si O Si O O O Si O O O Si Si O O Si Si Si O Si O Si Si O O Si O Si Si O Hf O O Hf Hf Hf O O Hf Hf O O O O Hf O O O O Hf Hf Hf Hf Hf O O O O Hf Hf O O O Hf O Hf O O O Hf Hf O O Hf O O Hf O Hf O O O Hf Hf O O O O O O Hf O O O O O O O O O O O Ca Ca O Sn Ca O O Ca O O Sn O O O Sn Sn O O O", "tags": "01101110110101000101001000100111001000011100110111111101000100000100111121112212122111121122111111222112222212221121222222121221111122122212111111111111111111111111", "positions_angstrom": [[2.528, 2.356, 7.892], [2.304, 7.962, 11.248], [9.489, 0.125, 10.856], [9.384, 2.866, 5.62], [2.997, 3.599, 11.967], [8.359, 6.446, 12.019], [5.635, 4.088, 13.878], [5.701, 1.542, 8.278], [4.129, 1.887, 10.345], [2.376, 8.544, 9.724], [9.777, 0.232, 5.889], [7.983, 1.8, 15.444], [1.121, 2.605, 8.666], [10.207, 8.788, 14.69], [4.651, 5.591, 5.35], [5.046, 5.304, 8.504], [5.757, 1.38, 6.665], [10.081, 9.526, 9.815], [10.267, 6.33, 7.705], [7.216, 10.044, 16.327], [6.161, 8.542, 8.007], [0.676, 4.146, 8.51], [4.478, 9.323, 12.77], [8.3, 8.687, 6.338], [2.06, 7.514, 8.49], [2.782, 2.344, 6.274], [2.437, 1.024, 12.258], [6.246, 7.569, 5.564], [6.214, 5.723, 7.472], [9.76, 8.029, 10.363], [1.209, 9.695, 9.708], [9.653, 6.584, 11.087], [2.756, 3.814, 5.586], [6.211, 10.37, 6.19], [6.785, 2.226, 10.507], [10.495, 1.789, 7.825], [9.468, 9.701, 8.344], [2.093, 6.323, 6.181], [4.251, 1.66, 6.052], [3.88, 9.053, 9.408], [1.435, 2.274, 10.219], [6.136, 8.654, 10.696], [6.706, 8.83, 6.51], [8.045, 3.649, 6.206], [1.563, 7.54, 12.622], [6.897, 10.383, 12.572], [3.29, 5.213, 6.168], [6.631, 7.909, 13.24], [9.05, 2.34, 12.668], [4.9, 6.639, 9.428], [6.192, 5.102, 15.057], [5.412, 4.013, 9.376], [7.578, 5.682, 14.378], [9.472, 10.253, 14.748], [1.117, 7.121, 7.219], [8.54, 0.418, 15.969], [1.428, 1.684, 5.625], [7.371, 4.934, 5.378], [9.78, 4.975, 8.471], [2.773, 2.145, 11.191], [6.162, 5.963, 5.867], [6.855, 2.518, 6.229], [9.676, 9.382, 6.773], [8.59, 4.231, 7.646], [10.389, 1.69, 6.193], [5.302, 8.23, 9.37], [3.717, 4.89, 7.698], [0.492, 8.458, 6.528], [5.946, 9.073, 12.297], [9.445, 5.404, 9.995], [5.47, 2.413, 9.614], [7.902, 6.988, 13.465], [3.564, 8.945, 23.65], [3.618, 3.969, 18.519], [2.346, 2.378, 17.701], [8.688, 5.512, 18.071], [1.815, 2.545, 23.22], [1.816, 7.794, 23.218], [10.292, 4.22, 18.295], [7.067, 6.504, 23.586], [5.192, 0.105, 17.939], [3.564, 5.13, 22.12], [5.315, 7.793, 23.218], [3.71, 2.05, 14.94], [8.668, 2.962, 18.034], [0.087, 4.024, 16.311], [7.044, 5.4, 19.995], [0.068, 10.38, 22.119], [0.831, 2.053, 14.576], [1.868, 10.251, 18.027], [0.063, 3.695, 23.644], [5.314, 9.26, 21.83], [1.875, 1.288, 19.461], [5.296, 1.43, 19.532], [5.285, 6.76, 19.538], [0.05, 9.326, 18.007], [6.977, 4.132, 18.338], [6.986, 7.902, 19.821], [0.066, 6.506, 23.586], [3.566, 1.255, 23.592], [1.816, 4.009, 21.828], [8.853, 1.54, 19.457], [3.633, 9.162, 18.008], [8.817, 9.264, 21.826], [1.817, 1.282, 21.638], [8.818, 6.535, 21.632], [8.815, 2.543, 23.213], [0.066, 8.947, 23.644], [1.743, 3.035, 15.906], [7.062, 3.694, 23.639], [5.312, 1.281, 21.632], [7.066, 1.254, 23.583], [8.78, 6.879, 19.531], [1.903, 6.571, 19.424], [5.315, 6.532, 21.635], [7.014, 2.622, 19.804], [5.313, 2.544, 23.213], [8.814, 4.012, 21.825], [8.821, 1.284, 21.63], [0.064, 5.129, 22.118], [1.818, 6.531, 21.635], [7.065, 10.377, 22.117], [0.195, 2.602, 19.507], [3.565, 3.696, 23.646], [8.702, 8.41, 18.09], [7.064, 5.129, 22.118], [3.565, 10.378, 22.124], [0.009, 5.438, 19.991], [5.377, 7.999, 17.861], [3.506, 7.897, 19.675], [3.557, 5.354, 20.048], [3.582, 0.09, 19.952], [1.818, 9.258, 21.826], [8.816, 7.796, 23.214], [7.194, 0.133, 19.721], [3.565, 6.504, 23.59], [0.065, 1.254, 23.59], [5.313, 4.01, 21.824], [0.29, 7.816, 19.307], [7.066, 8.945, 23.643], [5.265, 2.769, 17.958], [5.137, 6.268, 15.369], [9.368, 0.471, 17.429], [10.49, 0.094, 19.861], [3.581, 9.014, 15.892], [0.279, 0.913, 12.79], [3.18, 10.37, 14.06], [2.617, 7.242, 17.471], [6.885, 9.266, 18.186], [9.07, 3.496, 14.634], [9.146, 7.681, 14.235], [5.191, 5.274, 18.166], [5.789, 1.68, 16.028], [0.823, 8.882, 13.413], [0.425, 6.476, 12.12], [7.932, 1.195, 11.625], [2.83, 4.661, 15.244], [3.559, 2.607, 19.936], [1.804, 4.89, 18.205], [3.337, 7.032, 15.593], [3.75, 3.656, 13.757], [2.53, 6.951, 13.756], [0.374, 8.586, 16.12], [6.749, 4.162, 16.234]]}, "structure_after_r2SCAN": {"cell_angstrom": [10.5, 10.5, 29.0], "elements": "O O O O O O O O O Si O O Si Si O Si Si Si O O O O O O O Si O O O O O Si O O O O O O O O O O Si Si Si O Si O O O Si O O O Si Si O O Si Si Si O Si O Si Si O O Si O Si Si O Hf O O Hf Hf Hf O O Hf Hf O O O O Hf O O O O Hf Hf Hf Hf Hf O O O O Hf Hf O O O Hf O Hf O O O Hf Hf O O Hf O O Hf O Hf O O O Hf Hf O O O O O O Hf O O O O O O O O O O O Ca Ca O Sn Ca O O Ca O O Sn O O O Sn Sn O O O", "tags": "01101110110101000101001000100111001000011100110111111101000100000100111121112212122111121122111111222112222212221121222222121221111122122212111111111111111111111111", "positions_angstrom": [[2.528, 2.356, 7.892], [2.352, 7.736, 11.166], [9.364, -0.027, 10.878], [9.384, 2.866, 5.62], [2.852, 3.383, 12.023], [8.239, 6.358, 11.891], [5.741, 3.873, 13.57], [5.701, 1.542, 8.278], [4.155, 1.878, 10.34], [2.378, 8.5, 9.739], [9.777, 0.232, 5.889], [7.82, 1.27, 15.382], [1.121, 2.605, 8.666], [10.271, 8.476, 14.516], [4.651, 5.591, 5.35], [5.046, 5.304, 8.504], [5.757, 1.38, 6.665], [10.029, 9.432, 9.82], [10.267, 6.33, 7.705], [7.245, 9.384, 16.094], [6.161, 8.542, 8.007], [0.676, 4.146, 8.51], [4.419, 9.032, 12.763], [8.3, 8.687, 6.338], [2.06, 7.514, 8.49], [2.782, 2.344, 6.274], [2.443, 0.754, 12.08], [6.246, 7.569, 5.564], [6.214, 5.723, 7.472], [9.69, 7.92, 10.287], [1.162, 9.606, 9.815], [9.565, 6.486, 11.017], [2.756, 3.814, 5.586], [6.211, 10.37, 6.19], [6.825, 2.198, 10.506], [10.495, 1.789, 7.825], [9.468, 9.701, 8.344], [2.093, 6.323, 6.181], [4.251, 1.66, 6.052], [3.872, 9.055, 9.424], [1.408, 2.191, 10.193], [6.153, 8.63, 10.69], [6.706, 8.83, 6.51], [8.045, 3.649, 6.206], [1.564, 7.254, 12.48], [6.645, 10.429, 12.596], [3.29, 5.213, 6.168], [6.737, 7.922, 13.244], [9.074, 2.122, 12.75], [4.891, 6.64, 9.421], [6.206, 4.826, 14.845], [5.427, 4.01, 9.376], [7.547, 5.534, 14.259], [9.436, 9.877, 14.555], [1.117, 7.121, 7.219], [8.486, -0.102, 15.805], [1.428, 1.684, 5.625], [7.371, 4.934, 5.378], [9.78, 4.975, 8.471], [2.752, 1.984, 11.142], [6.162, 5.963, 5.867], [6.855, 2.518, 6.229], [9.676, 9.382, 6.773], [8.59, 4.231, 7.646], [10.389, 1.69, 6.193], [5.296, 8.228, 9.37], [3.717, 4.89, 7.698], [0.492, 8.458, 6.528], [5.903, 8.98, 12.3], [9.343, 5.297, 9.962], [5.498, 2.41, 9.621], [7.89, 6.844, 13.378], [3.599, 8.272, 23.372], [3.671, 3.358, 18.219], [2.404, 1.761, 17.428], [8.768, 4.899, 17.757], [1.85, 1.872, 22.942], [1.851, 7.121, 22.939], [10.35, 3.586, 17.993], [7.102, 5.831, 23.308], [5.229, -0.512, 17.698], [3.599, 4.457, 21.841], [5.35, 7.12, 22.94], [3.821, 1.726, 14.719], [8.706, 2.372, 17.77], [0.128, 3.304, 15.996], [7.099, 4.74, 19.698], [0.104, 9.707, 21.841], [1.185, 0.941, 14.636], [1.878, 9.666, 17.839], [0.098, 3.022, 23.365], [5.349, 8.587, 21.552], [1.913, 0.689, 19.213], [5.342, 0.824, 19.258], [5.309, 6.125, 19.284], [0.059, 8.738, 17.836], [7.008, 3.516, 18.041], [7.031, 7.244, 19.56], [0.101, 5.833, 23.308], [3.601, 0.582, 23.314], [1.851, 3.336, 21.55], [8.876, 0.929, 19.198], [3.64, 8.578, 17.849], [8.852, 8.591, 21.548], [1.852, 0.609, 21.36], [8.853, 5.862, 21.354], [8.85, 1.87, 22.934], [0.101, 8.274, 23.366], [1.844, 2.377, 15.652], [7.097, 3.02, 23.361], [5.347, 0.608, 21.354], [7.101, 0.581, 23.305], [8.829, 6.221, 19.256], [1.924, 5.933, 19.173], [5.35, 5.859, 21.356], [7.044, 1.987, 19.523], [5.348, 1.87, 22.935], [8.85, 3.339, 21.547], [8.856, 0.611, 21.352], [0.1, 4.456, 21.84], [1.853, 5.858, 21.356], [7.1, 9.704, 21.839], [0.237, 1.968, 19.215], [3.6, 3.023, 23.367], [8.739, 7.771, 17.835], [7.099, 4.456, 21.839], [3.6, 9.705, 21.845], [0.042, 4.777, 19.708], [5.38, 7.398, 17.646], [3.534, 7.247, 19.467], [3.59, 4.7, 19.766], [3.629, -0.552, 19.68], [1.853, 8.585, 21.548], [8.852, 7.123, 22.936], [7.226, -0.511, 19.466], [3.6, 5.831, 23.311], [0.1, 0.581, 23.311], [5.348, 3.337, 21.545], [0.306, 7.184, 19.087], [7.101, 8.272, 23.365], [5.332, 2.152, 17.637], [5.063, 5.884, 15.163], [9.324, -0.121, 17.254], [10.502, -0.532, 19.622], [3.55, 8.529, 15.744], [0.298, 0.646, 12.66], [2.983, 10.035, 13.977], [2.548, 6.712, 17.277], [6.924, 8.618, 17.95], [8.746, 3.179, 14.736], [9.247, 7.337, 14.084], [5.22, 4.669, 17.892], [5.66, 0.778, 15.772], [0.88, 8.608, 13.259], [0.371, 6.282, 11.959], [7.865, 1.102, 11.677], [2.838, 4.24, 15.139], [3.611, 1.98, 19.638], [1.85, 4.274, 17.918], [3.237, 6.562, 15.406], [3.875, 3.404, 13.657], [2.458, 6.522, 13.582], [0.45, 8.188, 15.914], [6.818, 3.833, 15.951]]}, "run_times": ["melt and quench of 2 cells with the learned potential PET-MAD, 64 runs (164 atoms): 2,916 to 5,098 s each on 4 vCPUs (AMD EPYC, Intel Xeon).", "r²SCAN relaxation, 128 runs (164 atoms): 119 to 1,020 s each on 16 vCPUs (AMD EPYC, Intel Xeon).", "HSE06 single point, 2 runs (164 atoms): 821 to 843 s each on 16 vCPUs (Intel Xeon)."]}